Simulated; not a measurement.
{"formula": "BiMnS2Cl", "space_group": "Pnma", "property": "lattice thermal conductivity", "of": {"temperature_K": 300}, "method": {"name": "the phonons' Boltzmann equation with three-phonon, four-phonon and isotope scattering but none by spins, and wave-like tunnelling between branches, on forces from r²SCAN", "program": "The DFT code, phono3py 4.13 and FourPhonon 1.3, with our own scripts for the force constants", "known_error": "In our test of r²SCAN near 300 K on 7 crystals with such strongly damped phonons, it was typically a factor of 1.4 from the measured value, and mostly too low. None of those was a metal or a magnet, or held hydrogen."}, "notes": ["The conductivity is a mean over directions, for the perfect lattice as it is at 0 K, whether or not that survives to this temperature.", "The force constants were fitted to the forces in 36 randomly displaced supercells, with Born charges found by perturbation theory with PBEsol+U, on the crystal as relaxed in that, with a U of 3.9 eV on Mn.", "The strongest bonds set the cubic forces' share, which says little of a loosely held atom.", "The carriers' medians are weighted by the heat that each mode carries, and that of the free path needn't be the product of the other two. These medians follow whichever modes still carry the heat, so more scattering can raise them.", "The carriers' speed along a direction is only its part that way, and the figures that name no direction are of the mean.", "Branches are counted from the lowest at each wavevector.", "The phonons' mesh has 325 wavevectors, and a listed mode's share of the heat is that of all its equivalent wavevectors together. The modes nearest Γ also stand for the longer waves that the mesh misses, so their shares, and those of the lowest frequencies, depend on the mesh.", "Tunnelling between branches is in the conductivity, and is left out of the shares of the heat and of the medians.", "The heat capacity and the diffusivity too are the vibrations' alone.", "Wavevectors q are in the reciprocal axes of the conventional cell.", "The vibrations are calculated without spin–orbit coupling, which can shift them with such heavy atoms.", "The remaining notes are on the crystal's structure and ground state.", "Without spin–orbit coupling, the gap in r²SCAN of a compound of Pb, Bi or Po can be far wider than the real one, as it is in PbTe and Bi₂Te₃.", "With spin–orbit coupling a gap in r²SCAN is usually too narrow, so it needn't be nearer the real one than the gap without.", "r²SCAN can choose the wrong magnetic order, or give one to a crystal that really has none."], "caution": "Some of these results are doubtful; see the notes after them.", "structure": {"cell": {"a": 9.417, "b": 3.889, "c": 12.356}, "sites": [["Bi", "4c", 0.1997, 0.25, 0.0316], ["Mn", "4c", 0.4988, 0.25, 0.7589], ["S", "4c", 0.252, 0.25, 0.6782], ["S", "4c", 0.447, 0.25, 0.3835], ["Cl", "4c", 0.0612, 0.25, 0.3858]], "relaxed_in": "r²SCAN", "starting_structure": "a measured one from the Crystallography Open Database"}, "values": {"conductivity_W_per_m_K": 1.4, "conductivity_by_axis_W_per_m_K": {"a": 1.2, "b": 2.0, "c": 0.92}, "isotopically_pure_conductivity_W_per_m_K": 1.4, "conductivity_in_100_nm_grains_W_per_m_K": 1.1, "conductivity_by_axis_within_one_100_nm_grain_W_per_m_K": {"a": 0.93, "b": 1.7, "c": 0.64}, "frequency_below_which_heat_is_carried_in_100_nm_grains_cm-1": {"50%": 42, "90%": 139}, "percent_of_heat_by_the_lowest_three_branches_in_100_nm_grains": 47, "lattice_thermal_diffusivity_mm2_per_s": 0.81, "isochoric_heat_capacity_MJ_per_m3_K": 1.72, "heat_carriers": {"median_free_path_nm": 19, "median_speed_km_per_s": 1.7, "median_lifetime_ps": 12, "percent_of_heat_capacity_that_carries_half_the_heat": 0.71}, "heat_carriers_along_the_best_direction": {"median_speed_km_per_s": 1.4, "median_lifetime_ps": 6.9, "percent_of_heat_capacity_that_carries_half_the_heat": 1.2}, "heat_carriers_along_the_worst_direction": {"median_speed_km_per_s": 1.4, "median_lifetime_ps": 25, "percent_of_heat_capacity_that_carries_half_the_heat": 0.11}, "frequency_below_which_heat_is_carried_cm-1": {"50%": 32, "90%": 115}, "percent_of_heat_by_frequency_cm-1": {"0 to 20": 26, "20 to 40": 35, "40 to 60": 14, "60 to 80": 7, "80 to 100": 6, "100 to 120": 3, "120 to 140": 2, "140 to 160": 1, "160 to 180": 2, "over 180": 4}, "percent_of_heat_by_branch": {"1": 26, "2": 17, "3": 17, "4": 4, "5": 2, "6": 2, "7 to 60": 33}, "modes_that_carry_the_most_heat": [{"branch": 3, "at": "q = (0, 0, 1/5)", "equivalent_wavevectors": 2, "frequency_cm-1": 17, "speed_km_per_s": 3.0, "lifetime_ps": 62, "percent_of_heat": 4.0}, {"branch": 1, "at": "q = (0, 1/13, 0)", "equivalent_wavevectors": 2, "frequency_cm-1": 13, "speed_km_per_s": 2.1, "lifetime_ps": 88, "percent_of_heat": 3.5}, {"branch": 1, "at": "q = (1/5, 0, 0)", "equivalent_wavevectors": 2, "frequency_cm-1": 15, "speed_km_per_s": 1.9, "lifetime_ps": 95, "percent_of_heat": 3.5}, {"branch": 2, "at": "q = (0, 1/13, 1/5)", "equivalent_wavevectors": 4, "frequency_cm-1": 17, "speed_km_per_s": 2.0, "lifetime_ps": 50, "percent_of_heat": 3.0}, {"branch": 1, "at": "q = (0, 1/13, 1/5)", "equivalent_wavevectors": 4, "frequency_cm-1": 17, "speed_km_per_s": 1.9, "lifetime_ps": 48, "percent_of_heat": 2.8}, {"branch": 3, "at": "q = (0, 1/13, 0)", "equivalent_wavevectors": 2, "frequency_cm-1": 26, "speed_km_per_s": 3.8, "lifetime_ps": 20, "percent_of_heat": 2.7}, {"branch": 1, "at": "q = (0, 0, 1/5)", "equivalent_wavevectors": 2, "frequency_cm-1": 11, "speed_km_per_s": 2.0, "lifetime_ps": 89, "percent_of_heat": 2.6}, {"branch": 2, "at": "q = (1/5, 0, 0)", "equivalent_wavevectors": 2, "frequency_cm-1": 15, "speed_km_per_s": 2.0, "lifetime_ps": 56, "percent_of_heat": 2.4}], "heat_capacity_weighted_anharmonic_linewidth_percent_of_frequency": 4.7, "cubic_forces_at_classical_thermal_displacements_percent_of_harmonic": 18, "four_phonon_percent_of_heat_carrying_phonons_scattering": 9, "tunnelling_percent_of_conductivity": 16}, "ground_state": {"method": "r²SCAN", "program": "dft", "energy_above_hull_meV_per_atom": 0, "magnetic_order": "antiferromagnetic"}, "notes_on_the_results": {"notes": ["The forces are those of the antiferromagnetic state that was calculated, at 0 K. Its spins then have less symmetry than the crystal, so the fit averages the force constants over their domains, and misses the harmonic forces by 0.4%. Heat that the spins carry is left out, and so is their scattering of phonons. That scattering would lower the lattice's part, above all where the spins are disordered. In our test at 300 K, MnF₂, MnO and MnTe, and NiO and Fe₂O₃ with a U, came out at 0.7 to 1.4 times their measured conductivities, but Cr₂O₃ at 3.4 times.", "The conductivity would be 9% higher without four-phonon scattering, and 1% lower in the relaxation-time approximation.", "Our own correction for the longest sound waves, which phono3py's mesh samples poorly, gives 13% of the conductivity.", "The grains' walls are taken to scatter every phonon. The conductivity in grains includes 0.22 W/(m K) of tunnelling, which was calculated again with the walls' scattering added to the modes' widths. The values by axis within one grain include tunnelling.", "Tunnelling isn't calculated again for the mean values without four-phonon scattering and with one isotope of each element, but is held at 0.22 W/(m K).", "By the fitted force constants, the lowest optical mode at Γ is 36 cm⁻¹, moving the atoms mostly along b, with 90% of its kinetic energy on Bi; and the lowest mode of the waves that double the cell, at q = (0, 0, 1/2), is 27 cm⁻¹, moving the atoms mostly along b, with 74% of its kinetic energy on Bi and 12% on S. Under 40 cm⁻¹ the fit can be off by tens of cm⁻¹, and can hide a weak instability. A mode can be low because its atoms are heavy, so these shares needn't show which atom is held most loosely.", "At 300 K its phonons are strongly damped. Heat then also shifts their frequencies, which is left out, and can change the value by a third or more.", "A separate calculation of its harmonic spectrum, by frozen waves, found no imaginary mode at its own wavevectors.", "The remaining notes are on the crystal's structure and ground state.", "The ground state's band edges weren't searched for again with spin–orbit coupling, so its gap with that may be too wide."]}, "run_times": {"this_property": ["Drawing of randomly displaced supercells: 3 s on 4 vCPUs (AMD EPYC).", "r²SCAN single point, 24 runs (spin-polarised): from 21 s (160 atoms, 1 k-point) to 82 s (200 atoms, 2 k-points) on 16 vCPUs, summing to 18 min.", "r²SCAN single point, 9 runs (1 k-point, spin-polarised): from 40 s to 2.3 min (both of those: 120 atoms) on 4 vCPUs (Intel Xeon), summing to 12 min.", "r²SCAN single point, 7 runs (spin-polarised): from 4 s (160 atoms, 1 k-point) to 6 s (200 atoms, 2 k-points) on one H100 GPU, summing to 31 s.", "PBEsol+U single point, 2 runs (40 atoms, spin-polarised): 42 s (12 k-points) and 1.7 min (54 k-points) on 4 vCPUs (Intel Xeon).", "PBEsol+U relaxation (40 atoms, 12 k-points, spin-polarised, 9 steps): 24 s on 16 vCPUs (AMD EPYC).", "PBEsol+U single point with band energies (40 atoms, 54 k-points, bands at 56 k-points, spin-polarised): 72 s on 16 vCPUs (AMD EPYC).", "PBEsol+U single point with band energies (40 atoms, 54 k-points, bands at 33 k-points, spin-polarised): 2.9 min on 4 vCPUs (Intel Xeon Platinum 8488C).", "PBEsol+U DFPT permittivity and Born charges with their ground state (40 atoms, 24 k-points, further k-points of its own for the field's response, spin-polarised): 3.6 min on 16 vCPUs (AMD EPYC).", "phono3py and FourPhonon, phonon Boltzmann transport with three-phonon scattering and randomly sampled four-phonon processes, after a fit of force constants to given forces (20 atoms, 325 three-phonon q-points): 3.8 min on 16 vCPUs (AMD EPYC).", "Together these used 8.5 vCPU-hours and 31 s of an H100."]}}